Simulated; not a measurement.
{"formula": "NiZr2Se6", "space_group": "C2/m", "property": "Bader charges", "method": {"name": "r²SCAN+rVV10, with Bader's analysis of the density", "program": "our DFT code", "known_error": "In our tests on over 100 crystals, our DFT code's and VASP's mean charges of an element differed by 0.01 e in the median, and by about 0.3 e at most, in perchlorates, where our DFT code's match a calculation with all the electrons."}, "notes": ["Sites are numbered by element in the order of the structure's list, and are given only where an element's atoms differ by 0.05 e or more.", "A Bader charge is not an oxidation state: in a salt it's usually smaller, and in an alloy it also counts how the atoms share the space.", "Our own script averages the atoms' charges, and gives any maximum of the density on a bond between two like atoms of a non-metal or metalloid to those atoms.", "Electrons between the atoms, as in an electride, count as an atom's unless the density has a maximum there."], "structure": {"cell": {"a": 13.263, "b": 3.625, "c": 10.289, "beta": 122.1}, "sites": [["Ni", "2a", 0, 0, 0], ["Zr", "4i", 0.3224, 0, 0.7071], ["Se", "4i", -0.0007, 0, 0.2245], ["Se", "4i", 0.2021, 0, 0.1119], ["Se", "4i", 0.3503, 0, 0.457]], "relaxed_in": "r²SCAN+rVV10", "starting_structure": "a calculated one from the Alexandria database"}, "values": {"mean_charges_e": {"Ni": 0.26, "Zr": 1.92, "Se": -0.68}, "charges_of_unlike_sites_e": {"Se1": -0.64, "Se2": -0.59, "Se3": -0.82}, "mean_basin_volumes_Å3": {"Ni": 13.8, "Zr": 13.3, "Se": 28.2}}, "ground_state": {"method": "r²SCAN+rVV10", "program": "our DFT code", "energy_above_hull_meV_per_atom": 144, "magnetic_order": "none"}, "run_times": {"this_property": ["Our DFT code, r²SCAN+rVV10 single point with Bader charges (9 atoms, 450 k-points): 29 s on 16 vCPUs (Intel Xeon)."]}}